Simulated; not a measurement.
{"formula": "V2GeC", "space_group": "P6_3/mmc", "property": "relaxed structure and ground state", "method": {"name": "r²SCAN-L", "program": "VASP 6.6.1", "in_general": "The crystal is relaxed with density functional theory in VASP, a plane-wave PAW code, using r²SCAN-L, a meta-GGA functional that takes the density's Laplacian in place of the orbitals' kinetic energy, with spin. DFT starts from a learned potential's guess (PET-MAD or PET-OMat) where that lies near the starting structure, and from the starting structure too where the guess goes far. A few collinear magnetic orders are tried wherever a moment survives, and the relaxation keeps the starting symmetry unless such an order lowers it. All this is at 0 K, for perfectly ordered crystals, without zero-point energy, spin–orbit coupling, a Hubbard U or long-range dispersion forces. VASP gives the energies, forces and stresses, and our own optimiser moves the atoms and the cell, with the stress corrected for the finite cutoff. With moments it converges badly in VASP at these settings. In our tests on 16 small magnets a tenth of its runs failed, and only four crystals had a result after four or more hours on 16 CPUs. Four elements that it doesn't take here converged in it to energies that seem too low by over 0.1 eV per atom, and a compound could do the same.", "caveats": ["In our tests this functional took one or more elements, which it isn't run on, to energies that seem too low by over 0.1 eV per atom. A compound could do the same."]}, "values": {"volume_Å3_per_atom": 11.85, "density_g_per_cm3": 6.53, "formation_energy_eV_per_atom": -0.482, "band_gap_eV": 0.0, "magnetic_order": "none"}, "structure": {"cell": {"a": 3.015, "c": 12.044}, "sites": [["V", "4f", "1/3", "2/3", 0.5888], ["Ge", "2c", "1/3", "2/3", 0.25], ["C", "2a", 0, 0, 0]], "relaxed_in": "r²SCAN-L", "starting_structure": "a calculated one from the Materials Project", "before_relaxation": {"space_group": "P6_3/mmc", "cell": {"a": 3.005, "c": 12.024}, "sites": [["V", "4f", "1/3", "2/3", 0.5892], ["Ge", "2c", "1/3", "2/3", 0.25], ["C", "2a", 0, 0, 0]]}}, "notes_on_the_results": {"notes": ["Relaxed V₂GeC: space group P6_3/mmc, 8 atoms in the primitive cell, 11.85 Å³ per atom, 6.53 g/cm³", "Neighbours: V has 3 C at 2.04 Å, 3 Ge at 2.61 Å and 9 V (3 at 2.76 and 6 at 3.01 Å). Ge has 6 V at 2.61 Å and 6 Ge at 3.01 Å [distorted anticuboctahedron]. C has 6 V at 2.04 Å [CV₆ octahedron, angles 85 to 95°].", "Formation energy: −0.482 eV per atom, from bcc V (space group Im-3m), Ge (space group Fd-3m) and graphite (space group P6_3/mmc).", "Magnetism: no moments. No lower state came from starting with parallel or opposed spins.", "Band gap (r²SCAN-L): none, so it is a metal. The density of states at the Fermi level, averaged over about 0.1 eV, is 0.66 per eV per atom."]}, "run_times": {"this_calculation": ["VASP, r²SCAN-L single point, 10 runs (8 atoms): from 1.8 min (363 k-points, spin-polarised, light settings) to 4.5 min (676 k-points) on 4 vCPUs, summing to 26 min.", "VASP, r²SCAN-L single point, 2 runs (16 atoms, 162 k-points, spin-polarised, light settings): 5.7 to 6.6 min each on 16 vCPUs.", "The learned potential PET-OMat, finite-difference Hessian to precondition DFT's relaxation, 2 runs (8 atoms): 8 to 10 s each on 4 vCPUs.", "VASP, r²SCAN-L relaxation, 2 runs (8 atoms, 4 steps): 4.0 min (300 k-points) and 7.4 min (676 k-points) on 16 vCPUs (AMD EPYC).", "VASP, r²SCAN-L single point with band energies (8 atoms, 676 k-points, bands at 123 k-points): 4.6 min on 16 vCPUs (AMD EPYC).", "Together these used 9.3 vCPU-hours."]}}